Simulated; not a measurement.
{"formula": "CsGdCdSe3", "space_group": "Cmcm", "property": "lattice thermal conductivity", "of": {"temperature_K": 300}, "method": {"name": "the phonons' Boltzmann equation with three-phonon, four-phonon and isotope scattering but none by spins, and wave-like tunnelling between branches, on forces from r²SCAN+rVV10", "program": "The DFT code, phono3py 4.13 and FourPhonon 1.3, with our own scripts for the force constants", "known_error": "In our test of r²SCAN near 300 K on 44 crystals that are bonded in three dimensions, it lay typically 13% above single crystals' measured values and 50% above polycrystals', and one in ten was off by a factor of 2. None of those was a metal or a magnet, or held hydrogen."}, "notes": ["The conductivity is a mean over directions, for the perfect lattice as it is at 0 K, whether or not that survives to this temperature.", "The force constants were fitted to the forces in 58 randomly displaced supercells, with Born charges found by perturbation theory with PBEsol, on the crystal as relaxed in that.", "The strongest bonds set the cubic forces' share, which says little of a loosely held atom.", "The carriers' medians are weighted by the heat that each mode carries, and that of the free path needn't be the product of the other two. These medians follow whichever modes still carry the heat, so more scattering can raise them.", "The carriers' speed along a direction is only its part that way, and the figures that name no direction are of the mean.", "Branches are counted from the lowest at each wavevector.", "The phonons' mesh has 750 wavevectors, and a listed mode's share of the heat is that of all its equivalent wavevectors together. The modes nearest Γ also stand for the longer waves that the mesh misses, so their shares, and those of the lowest frequencies, depend on the mesh. The four-phonon rates are sampled at random, so the lifetime and share of a mode that is scattered mostly that way can be far off.", "Tunnelling between branches is in the conductivity, and is left out of the shares of the heat and of the medians.", "An element's sites are numbered in the order in which the structure lists them.", "The heat capacity and the diffusivity too are the vibrations' alone.", "Wavevectors q are in the reciprocal axes of the conventional cell. After ≡ comes the shortest equivalent one.", "The remaining notes are on the crystal's structure and ground state.", "The gap in r²SCAN+rVV10 is typically 20 to 30% too narrow, by our tests.", "r²SCAN+rVV10 can choose the wrong magnetic order, or give one to a crystal that really has none."], "caution": "Some of these results are doubtful; see the notes after them.", "values": {"conductivity_W_per_m_K": 1.3, "conductivity_by_axis_W_per_m_K": {"a": 2.0, "b": 0.61, "c": 1.3}, "isotopically_pure_conductivity_W_per_m_K": 1.3, "conductivity_in_100_nm_grains_W_per_m_K": 1.1, "conductivity_by_axis_within_one_100_nm_grain_W_per_m_K": {"a": 1.6, "b": 0.48, "c": 1.1}, "frequency_below_which_heat_is_carried_in_100_nm_grains_cm-1": {"50%": 44, "90%": 127}, "percent_of_heat_by_the_lowest_three_branches_in_100_nm_grains": 42, "lattice_thermal_diffusivity_mm2_per_s": 1.0, "isochoric_heat_capacity_MJ_per_m3_K": 1.28, "heat_carriers": {"median_free_path_nm": 13, "median_speed_km_per_s": 1.4, "median_lifetime_ps": 10, "percent_of_heat_capacity_that_carries_half_the_heat": 2.8}, "heat_carriers_along_the_best_direction": {"median_speed_km_per_s": 1.2, "median_lifetime_ps": 9.4, "percent_of_heat_capacity_that_carries_half_the_heat": 2.0}, "heat_carriers_along_the_worst_direction": {"median_speed_km_per_s": 0.81, "median_lifetime_ps": 13, "percent_of_heat_capacity_that_carries_half_the_heat": 0.64}, "frequency_below_which_heat_is_carried_cm-1": {"50%": 38, "90%": 105}, "percent_of_heat_by_frequency_cm-1": {"0 to 20": 21, "20 to 40": 31, "40 to 60": 22, "60 to 80": 9, "80 to 100": 5, "100 to 120": 2, "120 to 140": 3, "140 to 160": 2, "over 160": 4}, "percent_of_heat_by_branch": {"1": 12, "2": 17, "3": 22, "4": 8, "5": 5, "6": 4, "7 to 36": 32}, "modes_that_carry_the_most_heat": [{"branch": 3, "at": "q = (1/15, 0, 0)", "equivalent_wavevectors": 2, "frequency_cm-1": 17, "speed_km_per_s": 3.2, "lifetime_ps": 86, "percent_of_heat": 4.0}, {"branch": 2, "at": "q = (0, 0, 1/5)", "equivalent_wavevectors": 2, "frequency_cm-1": 12, "speed_km_per_s": 2.0, "lifetime_ps": 87, "percent_of_heat": 1.8}, {"branch": 2, "at": "q = (1/15, 0, 0)", "equivalent_wavevectors": 2, "frequency_cm-1": 11, "speed_km_per_s": 2.0, "lifetime_ps": 98, "percent_of_heat": 1.8}, {"branch": 3, "at": "q = (0, 1/5, 0)", "equivalent_wavevectors": 2, "frequency_cm-1": 10, "speed_km_per_s": 2.4, "lifetime_ps": 73, "percent_of_heat": 1.4}, {"branch": 3, "at": "q = (0, 0, 1/5)", "equivalent_wavevectors": 2, "frequency_cm-1": 21, "speed_km_per_s": 3.2, "lifetime_ps": 25, "percent_of_heat": 1.4}, {"branch": 2, "at": "q = (1/15, 0, 1/5)", "equivalent_wavevectors": 4, "frequency_cm-1": 17, "speed_km_per_s": 2.0, "lifetime_ps": 38, "percent_of_heat": 1.3}, {"branch": 3, "at": "q = (1/15, 1/5, 0)", "equivalent_wavevectors": 4, "frequency_cm-1": 20, "speed_km_per_s": 3.0, "lifetime_ps": 19, "percent_of_heat": 1.2}, {"branch": 2, "at": "q = (1/15, 1/5, 1/5)", "equivalent_wavevectors": 8, "frequency_cm-1": 19, "speed_km_per_s": 1.9, "lifetime_ps": 22, "percent_of_heat": 1.2}], "heat_capacity_weighted_anharmonic_linewidth_percent_of_frequency": 1.8, "cubic_forces_at_classical_thermal_displacements_percent_of_harmonic": 21, "four_phonon_percent_of_heat_carrying_phonons_scattering": 16, "tunnelling_percent_of_conductivity": 6}, "structure": {"cell": {"a": 4.281, "b": 15.797, "c": 11.156}, "sites": [["Cs", "4c", 0, 0.2571, 0.25], ["Gd", "4a", 0, 0, 0], ["Cd", "4c", 0, 0.5423, 0.25], ["Se", "4c", 0, 0.9403, 0.25], ["Se", "8f", 0, 0.3782, 0.5463]], "relaxed_in": "r²SCAN+rVV10", "starting_structure": "a measured one from the Crystallography Open Database"}, "ground_state": {"method": "r²SCAN+rVV10", "program": "dft", "energy_above_hull_meV_per_atom": 0, "magnetic_order": "antiferromagnetic"}, "notes_on_the_results": {"notes": ["The forces are those of the antiferromagnetic state that was calculated, at 0 K. Its spins then have less symmetry than the crystal, so the fit averages the force constants over their domains, and misses the harmonic forces by 0.6%. Heat that the spins carry is left out, and so is their scattering of phonons. That scattering would lower the lattice's part, above all where the spins are disordered. In our test at 300 K, MnF₂, MnO and MnTe, and NiO and Fe₂O₃ with a U, came out at 0.7 to 1.4 times their measured conductivities, but Cr₂O₃ at 3.4 times.", "The conductivity would be 21% higher without four-phonon scattering, and 1% lower in the relaxation-time approximation.", "Our own correction for the longest sound waves, which phono3py's mesh samples poorly, gives 9% of the conductivity.", "The grains' walls are taken to scatter every phonon. The conductivity in grains includes 0.08 W/(m K) of tunnelling, which was calculated again with the walls' scattering added to the modes' widths. The values by axis within one grain include tunnelling.", "Tunnelling isn't calculated again for the mean values without four-phonon scattering and with one isotope of each element, but is held at 0.08 W/(m K).", "By the fitted force constants, the lowest optical mode at Γ is 36 cm⁻¹, with 38% of its kinetic energy on Cs, 32% on Gd and 28% on Se (20% on Se2); and the lowest mode of the waves that double the cell, at the zone-boundary point q = (1, 0, 0) ≡ (0, 1, 0), is 21 cm⁻¹, moving the atoms mostly along c, with 42% of its kinetic energy on Se (24% on Se2 and 18% on Se1), 36% on Gd and 22% on Cd. Under 40 cm⁻¹ the fit can be off by tens of cm⁻¹, and can hide a weak instability. A mode can be low because its atoms are heavy, so these shares needn't show which atom is held most loosely.", "A separate calculation of its harmonic spectrum, by frozen waves, found no imaginary mode at its own wavevectors."]}, "run_times": {"this_property": ["Drawing of randomly displaced supercells: 1 s on 4 vCPUs (AMD EPYC).", "r²SCAN+rVV10 single point, 62 runs (spin-polarised): from 52 s (96 atoms, 2 k-points) to 4.4 min (120 atoms, 2×2×2 k-mesh) on 16 vCPUs (AMD EPYC), summing to 1.9 h.", "PBEsol single point (24 atoms, 12 k-points, spin-polarised): 27 s on 4 vCPUs (AMD EPYC).", "PBEsol single point (24 atoms, 60 k-points, spin-polarised): 24 s on 16 vCPUs (AMD EPYC).", "PBEsol relaxation (24 atoms, 12 k-points, spin-polarised, 5 steps): 17 s on 16 vCPUs (AMD EPYC).", "PBEsol single point with band energies, 2 runs (24 atoms, 60 k-points, spin-polarised): 42 s (bands at 30 k-points) and 58 s (bands at 51 k-points) on 16 vCPUs (AMD EPYC).", "PBEsol DFPT permittivity and Born charges with their ground state (24 atoms, 24 k-points, further k-points of its own for the field's response, spin-polarised): 4.4 min on 16 vCPUs (AMD EPYC).", "phono3py and FourPhonon, phonon Boltzmann transport with three-phonon scattering and randomly sampled four-phonon processes, after a fit of force constants to given forces (12 atoms, 750 three-phonon q-points): 4.4 min on 16 vCPUs (Intel Xeon).", "Together these used 33 vCPU-hours."]}}